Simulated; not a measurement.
{"formula": "CdGaAsS", "space_group": "R3m", "property": "point defect", "of": {"defect": "As on S's site"}, "method": {"name": "DD-RSH-CAM supercell at one k-point, with the atoms held where r²SCAN left them after a search in PBEsol, and corrected for its size", "program": "VASP 6.6.1, with our DFT code for the band gap and the permittivities, and pydefect 0.10.1 for the correction"}, "notes": ["Charges from +3 to −1 were calculated, in a supercell of 48 atoms whose images lie 10.8 Å apart. There, at one mean-value k-point, away from Γ, VASP relaxed 15 defect structures with PBEsol, and then, with r²SCAN, the best at each charge that the defect held. A relaxation stops, often at its first step in the second functional, once it is predicted to gain under 4 meV more in the first or 8 meV in the second, and that gain is counted. One that runs out of steps may have up to 50 meV left. The size correction (after Kumagai and Oba) uses a static permittivity of 11.3 to 11.7 by axis.", "Only the nearest neighbours are listed, so longer bonds may be left out."], "values": {"host_band_gap_eV": 1.63, "stable_charges": [0, -1], "further_charges_may_be_stable": true, "transition_levels": [{"charges": "0/-1", "above_valence_band_eV": 0.4, "below_conduction_band_eV": 1.23}]}, "structure": {"cell": {"a": 4.05, "c": 20.212}, "sites": [["Cd", "3a", 0, 0, 0], ["Ga", "3a", 0, 0, 0.4996], ["As", "3a", 0, 0, 0.8709], ["S", "3a", 0, 0, 0.3844]], "relaxed_in": "r²SCAN", "starting_structure": "a calculated one, made by putting other elements into a structure from the Materials Project or the Crystallography Open Database and relaxing it with the learned potential PET-OMat"}, "ground_state": {"method": "r²SCAN", "program": "our DFT code", "energy_above_hull_meV_per_atom": 12, "magnetic_order": "none"}, "notes_on_the_results": {"notes": ["VASP then ran DD-RSH-CAM on three of the defect's structures and on the perfect cell, with the atoms held. Those are the states that were stable in r²SCAN or might become so, and the hybrid hasn't tested any other charge. The valence-band top is the perfect cell's highest level, moved by r²SCAN's step from its k-point to the true top, and the gap of 1.6 eV is DD-RSH-CAM's by our DFT code. DD-RSH-CAM's share of exact exchange falls from 100% at short range to 12% at long range, which is the inverse of the crystal's electronic permittivity, and is half way between at 0.4 Å.", "As the Fermi level rises through the gap, the defect's charge goes from 0 to −1. (0/−1) lies 0.40 eV above the valence-band top and 1.23 eV below the conduction-band bottom. No positive state was found to be stable in the gap (but no starting structure put a second hole into the first one's distortion).", "Counting from the valence-band top, the study from r²SCAN's energies, in HSE06's gap of 1.4 eV, has (0/−1) at 0.38 eV. That puts (0/−1) 1.01 eV below HSE06's conduction-band bottom. That study's energy at a charge of 0 isn't plain r²SCAN's, whose self-interaction tends to spread a carrier. The trapped hole's energy is taken from its orbital, as calculated in the same structure without that carrier.", "At a charge of −1, it has 1 Ga at 2.35 Å and 3 Cd at 2.54 Å, where S had 1 Ga at 2.33 Å and 3 Cd at 2.56 Å. At a charge of 0, with one unpaired electron and 49% of the atoms' spin on one As, it has 1 Ga at 2.38 Å and 3 Cd at 2.59 to 2.76 Å, where S had 1 Ga at 2.33 Å and 3 Cd at 2.56 Å.", "With self-interaction taken out, the study in r²SCAN traps a hole 0.38 eV from the valence-band top, at a charge of 0. Methods can differ by half an eV or more on such a carrier, even on one structure.", "The remaining notes are on the crystal's structure and ground state.", "At its size, the gap in r²SCAN is typically 20 to 40% too narrow, by our tests, and can be under half the real one."], "on_the_method": {"known_error": "This sort of defect wasn't checked systematically, but donors' levels deeper than 0.1 eV were 0.4 eV from measured ones on average, and anion vacancies' 0.2 eV."}}, "run_times": {"this_property": ["Our DFT code, r²SCAN DFPT permittivity and Born charges with their ground state (4 atoms, 256 k-points, further k-points of its own for the field's response): 67 s on 4 vCPUs (AMD EPYC).", "Our DFT code, RPA@r²SCAN dielectric matrix at one q-point with its ground state (4 atoms, 4 k-points, 859 empty bands, 150 eV screening cutoff): 10 s on 4 vCPUs (Intel Xeon).", "Our DFT code, DD-RSH-CAM single point (4 atoms, 196 k-points): 17 s on 16 vCPUs (AMD EPYC).", "Our DFT code, DD-RSH-CAM's screened stand-in single point with band energies (4 atoms, 196 k-points, bands at 2 k-points): 31 s on 16 vCPUs (Intel Xeon).", "Our DFT code, r²SCAN single point (4 atoms, 108 k-points): 4 s on 4 vCPUs (AMD EPYC 9R45).", "Our DFT code, HSE06 single point with band energies (4 atoms, 196 k-points, bands at 2 k-points): 58 s on 16 vCPUs (Intel Xeon).", "Our DFT code, r²SCAN single point with band energies (4 atoms, 196 k-points, bands at 4 k-points): 4 s on 4 vCPUs (AMD EPYC).", "Our DFT code, r²SCAN DFPT Γ-point phonons, permittivity and Born charges with their ground state (4 atoms, 256 k-points, further k-points of its own for the field's response): 25 s on 16 vCPUs (AMD EPYC).", "pydefect, finite-size charge corrections, 19 runs: 1 to 3 s each on 4 vCPUs, summing to 37 s.", "Its runs, timed or not, include those on the perfect crystal, and the semilocal search for the defect's structures."]}}